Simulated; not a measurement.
{"formula": "Pb6S5", "space_group": "C2/m", "property": "Seebeck coefficient against doping and temperature", "of": {"carriers": "electrons"}, "method": {"name": "Boltzmann equation at a constant relaxation time, on r²SCAN's bands with spin–orbit coupling and without rVV10", "program": "The DFT code and BoltzTraP2 26.3.1", "known_error": "In our tests on six undoped semimetals at 300 K, it had the wrong sign in four, and missed the measured coefficients by 9 to 177 μV/K. In later tests with the DFT code on ScAs and WSi₂, whose bands overlap by over 1 eV, it had the right signs, and missed their small coefficients by up to 7 μV/K. Our only test on a doped crystal whose bands overlap by over 0.1 eV in r²SCAN was Cu₃SbSe₄, which is really a semiconductor, and there it missed measured coefficients by up to 340 μV/K."}, "notes": ["BoltzTraP2 interpolated the bands from 838 k-points that symmetry leaves distinct, and misses further points near the edges by about 4 meV.", "Each mass is that of one parabolic band with as many electrons and the same conductivity or Seebeck coefficient. Those are of the electrons alone, and count the undoped crystal's own among them.", "The values without an axis are for grains of all orientations side by side. In so low a symmetry the axes are the conductivity's principal ones, which are found anew at each doping and temperature.", "While one sign of carrier conducts, the coefficient depends on how the relaxation time changes with energy, and not on its length. The second set of values has scattering in proportion to the density of states, which in doped crystals missed measurements by more, nearly always falling short, and sometimes had the wrong sign. Among undoped semimetals it had the measured sign in CoSi, NbP, NbAs, TaAs and ScAs, but on r²SCAN's bands not in Fe₂VAl.", "Doping only moves the Fermi level in the static crystal's bands, which is crude at 10²¹ per cm³. Phonon drag and polarons are left out, and whether the crystal can be so doped or so heated isn't calculated."], "caution": "Some of these results are doubtful; see the notes after them.", "structure": {"cell": {"a": 7.131, "b": 12.358, "c": 7.203, "beta": 109.28}, "sites": [["Pb", "4i", 0.2595, 0, 0.748], ["Pb", "8j", 0.2384, 0.3404, 0.7402], ["S", "2a", 0, 0, 0], ["S", "4g", 0, 0.3262, 0], ["S", "4h", 0, 0.1658, 0.5]], "relaxed_in": "r²SCAN+rVV10", "starting_structure": "a calculated one from the Alexandria database"}, "values": {"net_doping_per_cm3": [1e+18, 1e+19, 1e+20, 1e+21], "seebeck_coefficient_microvolt_per_K": {"300 K": [-16, -17, -32, -41], "600 K": [-14, -15, -28, -58], "900 K": [-9, -10, -18, -53]}, "seebeck_coefficient_with_scattering_by_density_of_states_microvolt_per_K": {"300 K": [15, 15, 14, -10], "600 K": [20, 20, 18, -2], "900 K": [22, 22, 21, 9]}, "seebeck_coefficient_by_axis_microvolt_per_K": {"best conducting": {"300 K": [43, 41, -23, -44], "600 K": [78, 77, 52, -67], "900 K": [89, 89, 81, -72]}, "second": {"300 K": [-46, -46, 3, -47], "600 K": [-71, -71, -56, -75], "900 K": [-77, -77, -74, -86]}, "third": {"300 K": [-84, -85, -86, -11], "600 K": [-119, -119, -120, 4], "900 K": [-120, -120, -120, 39]}}, "conductivity_over_relaxation_time_1e18_per_ohm_m_s": {"300 K": [34, 34, 37, 78], "600 K": [44, 44, 45, 74], "900 K": [54, 54, 55, 72]}, "conductivity_over_relaxation_time_by_axis_1e18_per_ohm_m_s": {"best conducting": {"300 K": [45, 45, 43, 110], "600 K": [60, 60, 55, 98], "900 K": [76, 76, 71, 90]}, "second": {"300 K": [33, 34, 36, 97], "600 K": [41, 41, 45, 88], "900 K": [49, 49, 51, 79]}, "third": {"300 K": [24, 24, 30, 32], "600 K": [31, 31, 36, 37], "900 K": [38, 38, 41, 47]}}, "undoped_seebeck_coefficient_microvolt_per_K": {"300 K": -15, "600 K": -14, "900 K": -9}, "undoped_seebeck_coefficient_with_scattering_by_density_of_states_microvolt_per_K": {"300 K": 15, "600 K": 20, "900 K": 22}, "undoped_seebeck_coefficient_by_axis_microvolt_per_K": {"best conducting": {"300 K": 43, "600 K": 79, "900 K": 89}, "second": {"300 K": -46, "600 K": -71, "900 K": -77}, "third": {"300 K": -84, "600 K": -119, "900 K": -120}}, "undoped_conductivity_over_relaxation_time_1e18_per_ohm_m_s": {"300 K": 34, "600 K": 44, "900 K": 54}, "undoped_conductivity_over_relaxation_time_by_axis_1e18_per_ohm_m_s": {"best conducting": {"300 K": 45, "600 K": 60, "900 K": 76}, "second": {"300 K": 33, "600 K": 41, "900 K": 49}, "third": {"300 K": 24, "600 K": 31, "900 K": 38}}, "undoped_carriers_of_each_sign_per_cm3": {"300 K": 1.6e+20, "600 K": 2.4e+20, "900 K": 3.6e+20}, "fermi_level_above_the_conduction_band_bottom_eV": {"300 K": [0.16, 0.17, 0.18, 0.3], "600 K": [0.15, 0.15, 0.17, 0.29], "900 K": [0.14, 0.14, 0.16, 0.27]}, "conductivity_mass_in_electron_masses": {"300 K": [0.31, 0.31, 0.32, 0.4], "600 K": [0.36, 0.36, 0.37, 0.45], "900 K": [0.43, 0.43, 0.44, 0.53]}, "seebeck_mass_in_electron_masses": {"300 K": [1.3, 1.3, 1.4, 1.7], "600 K": [1.4, 1.4, 1.5, 1.5], "900 K": [1.4, 1.4, 1.4, 1.3]}, "highest_power_factor_over_relaxation_time_1e10_W_per_m_K2_s": {"300 K": 14, "600 K": 25, "900 K": 20}, "doping_at_that_power_factor_per_cm3": {"300 K": 7e+20, "600 K": 9e+20, "900 K": 1e+21}, "seebeck_coefficient_at_that_power_factor_microvolt_per_K": {"300 K": -47, "600 K": -60, "900 K": -53}, "overlap_of_these_bands_eV": 0.52}, "ground_state": {"method": "r²SCAN+rVV10", "program": "dft", "energy_above_hull_meV_per_atom": 100, "magnetic_order": "none"}, "notes_on_the_results": {"notes": ["The undoped crystal's own electrons and holes change the coefficient by 10 μV/K or more up to 10²¹ per cm³ at 300 K, up to 10²¹ at 600 K and up to 10²¹ at 900 K, and the second set's often at heavier doping and lower temperature too. Those values hang on the overlap, and on giving electrons and holes the same relaxation time. r²SCAN can close a real gap. HSE06 gives these bands no gap.", "The bands have an overlap of 0.52 eV, against an overlap of 0.40 eV without spin–orbit coupling. A narrow gap or an overlap can change much with the method, and these results with it.", "Within 0.3 eV of their bottom, the conduction bands have minima at a point near k = (0.12, 0.98, 0.37) (2 valleys), at a point near k = (0, 0.3, 0) (2 valleys, 0.18 eV higher) and at a point near k = (0.48, 0.02, −0.43) (2 valleys, 0.19 eV higher). Here k is in the reciprocal axes of the conventional cell. Valleys with a barrier of under 15 meV between them count as one.", "If the real crystal has a gap, even HSE06 may leave it too narrow or closed, since the structure was relaxed without one, which can move the bonds that set it.", "The undoped values hang on the overlap, and the coefficient above all on the assumption that electrons and holes have the same relaxation time. At 300, 600 and 900 K the two sets disagree even in its sign, so the bands alone don't settle it.", "The highest power factor is sought among the dopings of 10¹⁷ to 10²¹ per cm³ that give the coefficient the carriers' own sign, and leave the Fermi level within 0.5 eV of the overlap. At 900 K it is still rising at one of those limits. At 300, 600 and 900 K its coefficient is under 100 μV/K in size, so the carriers' own conduction of heat would leave a poor thermoelectric.", "The remaining notes are on the crystal's structure and ground state.", "Spin–orbit coupling takes the ground state's density of states at the Fermi level from 0.05 to 0.11 per eV per atom."]}, "run_times": {"this_property": ["r²SCAN single point, 2 runs (11 atoms): 7 s (36 k-points) and 37 s (288 k-points) on 4 vCPUs (Intel Xeon).", "r²SCAN single point (11 atoms, 135 k-points): 2 s on one H100 GPU.", "r²SCAN single point with band energies (11 atoms, 180 k-points, bands at 241 k-points): 3 s on one H100 GPU.", "r²SCAN single point with band energies, 2 runs (11 atoms, 180 k-points): 19 s (bands at 30 k-points) and 20 s (bands at 27 k-points) on 4 vCPUs (Intel Xeon 6975P-C).", "r²SCAN+SOC single point with band energies, 4 runs (11 atoms, 192 k-points): from 26 s (bands at 46 k-points) to 93 s (bands at 271 k-points) on 16 vCPUs (AMD EPYC), summing to 4.8 min.", "BoltzTraP2, band interpolation and Boltzmann transport (11 atoms, 6 bands, 838 irreducible k-points): 24 s on 4 vCPUs (Intel Xeon).", "BoltzTraP2, band interpolation and search for valleys (11 atoms, 6 bands, 838 irreducible k-points): 23 s on 4 vCPUs (Intel Xeon).", "Together these used 85 vCPU-minutes and 5 s of an H100."]}}